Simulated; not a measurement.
{"title": "A matched pair for the selective deposition of HfO₂: HfCp₂Me₂, with SiMe₃(NMe₂) as the inhibitor, on Cu(111) and on HfO₂", "precursor": "HfCp₂Me₂ [bis(cyclopentadienyl)dimethylhafnium]", "inhibitor": "SiMe₃(NMe₂) [(dimethylamino)trimethylsilane]", "co-reactant": "H₂O [water]", "series": ["Selective deposition: each precursor, after SiMe₃(NMe₂) [(dimethylamino)trimethylsilane], on two surfaces. The first is bare Cu(111), and the second is amorphous HfO₂ with 6.7 OH per nm²", "Selective deposition: HfCp₂Me₂ [bis(cyclopentadienyl)dimethylhafnium], after each inhibitor, on two surfaces. The first is bare Cu(111), and the second is amorphous HfO₂ with 6.7 OH per nm²"], "method": "Plane-wave PAW DFT, on periodic slabs. Learned potentials quenched any glass and proposed the poses and paths, and r²SCAN+rVV10 refined the lowest, so it gives the structures, bond lengths and charges. The other functionals' energies are single points on those structures, with hybrids only where the slab has a gap. A lower pose or path may exist, and only a few sorts of first reaction were searched. On a layer those were up to three sorts at what is left of the surface, and one attack on the inhibitor.", "known_errors": "Such calculations failed our test of whether they predict a measured selectivity. A kinetic rule, which we fixed beforehand, turned their energies into a call of growth on one surface, on the other, or with no selectivity. It was right for 22 of 50 published cases (44%), where always saying “no selectivity” is right for 25. Of the 25 selective cases it got 6 and had 3 backwards, and it called 9 of the other 25 selective. Where all the functionals agreed it was right for 19 of 38. On 24 further cases it got 11, as does that same guess. This tests the slabs, the energies and that rule together, and says nothing of any one energy's accuracy. The simpler comparisons of rates that are given here weren't tested themselves, and neither they nor the methods' agreement should be read as a forecast of whether or where a film grows. Each surface is one small, ideal patch, which is taken to stay as it is. A rate is that of the most reactive site that was found, however scarce, so a face with few such sites can seem as reactive as one with many. Steps, grain boundaries, dirt, later reactions, the precursor's decomposition in the gas and the growth of nuclei are left out, so a ratio of first steps' rates isn't a film's selectivity. This method's transition states missed our check against measurements: r²SCAN+rVV10 put 18 of 19, mostly of small molecules on silicon and metals, lower against the gas than experiments do, and was off by 0.38 eV on average (76% of their mean size, or 3.7 decades in a rate at 250 °C), and rev-vdW-DF2 by 0.30 eV (59%). A second check judged r²SCAN+rVV10's mean errors by pass marks that we fixed beforehand. Its measurements are mostly of small molecules, and its desorptions mostly of weakly bound ones, near 200 K. The 55 free-energy barriers to desorption from metals were 22% off, mostly too high, which passes, but is no better than guessing one value for all (rev-vdW-DF2 was 30% off, mostly too low, and misses). Without Au and Ag r²SCAN+rVV10's error is 32%, which would miss. The 31 on bare oxides and graphite were 18% off, which passes (rev-vdW-DF2 was 29% off, and misses). The 20 prefactors of desorption were 1.5 decades off, mostly too high, which only just passes, but is no better than guessing one value for all. The 16 free-energy barriers to a first reaction on metals were 26% off, mostly too low, which misses (rev-vdW-DF2 was 26% off, mostly too low, and misses). The 14 free-energy barriers to a layer's decomposition on metals were 51% off, mostly too high, which misses, and is no better than guessing one value for all (rev-vdW-DF2 was 50% off, and misses). The worst was four times too high, in a perfect layer that left its fragments no free site, and 3 more layers gave no value. The 10 chances that a precursor reacts at a collision were 4.2 decades off, too high in 8, which misses, and is no better than guessing one value for all (rev-vdW-DF2 was 4.0 decades off, too high in 8, and misses). About half of those references are our estimates from the dose that saturates a face, whereas the calculation is for its best site. The 12 chances that H₂ or CH₄ reacts at a collision with a metal were 1.6 decades off, too high in 12, which passes (rev-vdW-DF2 was 1.0 decades off, too high in 10, and passes). The 43 full layers' densities were 27% off, which misses. On metals the outcome was right for 42 of 43 molecules that react on heating, and 18 of 27 that leave whole, which misses. Another 5 of its slowest cases hadn't ended. No rate was checked for a precursor of Mo, Ru or Hf, on a native oxide, or for any precursor on a layer.", "definitions": "Energies are electronic ones, in eV, with no zero-point term. A binding energy, a top and a reaction energy count from the surface and the molecule apart, and are negative where they lie lower. A reaction's top is its highest saddle, or what stands in for one, and its products may lie higher still. Its barrier is that top above the whole molecule's bound state, as it's given. No barrier was searched between that state and the gas or a path's start, so the desorption barrier is taken as the binding's size. A reaction's values are those of the site where its path was followed, and its product may lie lower at another. A table of the fastest reaction's rates takes each method's own fastest at each temperature. But on a layer each reaction's way in from the gas was followed too, and gives the top where it's the harder step. A layer's loss counts from the intact layer, with any co-reactant apart. It's that of one of the better-held molecules, so a weaker one may go sooner, and the last ones later. A method that has no value for it is given r²SCAN+rVV10's in the fates. Those and the uptakes are a freshly dosed layer's, before any co-reactant. A star marks what is bound to the surface, and ·H a molecule or ligand that has taken up a hydrogen.", "rates": {"about": "Rates are by transition-state theory, from each named method's energies on r²SCAN+rVV10's structures, with a value for each temperature. The spread is the range of the methods' logarithms. rev-vdW-DF2 and optB88-vdW are close kin, so their agreement shows little. Gases are ideal, with their translation, rigid rotation, symmetry number and spin. Calculated vibrations are r²SCAN+rVV10's harmonic ones, of the whole molecule and of the surface's light atoms that it engages. A small imaginary one counts as real, and any under 50 cm⁻¹ is raised to that. Estimated vibrations come from a rule of ours, which turns a gas's rigid motions into soft vibrations and is fitted to calculated ones, so their prefactors are only typical ones. On 919 calculated states, most of them outside that fit, it misses the free energy's thermal part by 12% on average (about 13-fold in a rate at 280 °C), and by far more with bulky ligands, so it's shifted to match a like calculated state where there is one. For a bulky precursor that is bonded or reacting on an insulator's layer, that shift instead comes from fits of ours to how tightly its structure is held, made on about 4,000 calculated states. With each face left out in turn, they miss those states' thermal part by 5% on average (about threefold in a rate at 250 °C). They're less sure in the most crowded states, and at a top that is no saddle. Every site is taken to cover 0.2 nm², to match the calculated one, to ignore its neighbours and to trap each molecule that strikes it while it's empty. Desorption follows from that by detailed balance. “At once” marks a constant over kT/h, about 10¹³ s⁻¹, where this theory fails and no spread is given. A reaction's rate is how fast an unreacted site is converted for good, if that were its only reaction. A product can fall back until its by-product leaves, or until a further step uses it up, which is assumed to take a second. Only the time that a site spends unreacted is counted, so a rate can exceed that step's. A layer's group that leaves as a molecule counts as lost only once it's in the gas. An H atom that splits off an arriving molecule on a metal is assumed not to return. The rate includes the wait for a molecule, so it can't exceed the collisions, and methods that all reach that limit may still differ on the barrier. Tunnelling, other conformers and a weakly bound molecule's free gliding are left out, so the spread isn't the whole error. These are single steps on an ideal face, and not rates of growth.", "celsius": [150, 250, 350], "pressures_Pa": {"precursor": 10, "inhibitor": 100, "co-reactant": 100}}, "surfaces": {"Cu(111)": {"is": "bare Cu(111)", "work_function_eV": {"r²SCAN+rVV10": 4.93}}, "HfO₂": {"is": "amorphous HfO₂ with 6.7 OH per nm²", "note": "This is one patch of 1.2 nm² of one glass, whose sites differ from each other and from other patches'.", "slab's_band_edges_from_the_vacuum_eV": {"r²SCAN+rVV10": {"highest_filled": -5.69, "lowest_empty": -1.4}, "HSE06-D3(BJ)": {"highest_filled": -6.39, "lowest_empty": -1.07}}}}, "precursor_on_the_clean_surfaces": {"Cu(111)": {"cell": "0.88 nm², 64 atoms before the gas, 4×4 k-points and 510 eV", "whole_molecule": {"shortest_distances_Å": {"its H to the face's Cu": 1.99}, "bader_charge_of_the_bound_molecule_e": 0.03, "binding_energy_eV": {"r²SCAN+rVV10": -0.93, "rev-vdW-DF2": -0.69, "optB88-vdW": -0.87, "spread": "0.24 eV (26%)"}, "vibrations": "calculated", "desorption": {"log10_prefactor_per_second_at_250_C": 17.3, "log10_rate_constant_per_second": {"r²SCAN+rVV10": [7.1, 9.0, 10.4], "rev-vdW-DF2": [9.9, 11.3, 12.3], "optB88-vdW": [7.8, 9.7, 10.9], "spread": [2.8, 2.3, 1.9]}}}, "fastest_reaction_by_r²SCAN+rVV10_at_250_C": {"equation": "HfCp₂Me₂ → C₁₂H₁₅Hf* + H*, by C–H scission", "doubts": ["Some of these results are doubtful; see the notes after them."], "sort": "scission of one of its C–H bonds", "lengths_at_its_top_Å": {"C–H, parting": 1.7}, "bader_charge_of_the_gas's_atoms_at_its_end_e": -0.74, "barrier_eV": {"r²SCAN+rVV10": 1.18, "rev-vdW-DF2": 1.3, "optB88-vdW": 1.38, "spread": "0.20 eV (17%)"}, "reaction_energy_eV": {"r²SCAN+rVV10": -0.82, "rev-vdW-DF2": -0.26, "optB88-vdW": -0.34, "spread": "0.56 eV (68%)"}, "vibrations": "calculated", "log10_prefactor_per_second_at_250_C": 12.9, "notes_on_the_results": {"doubts": ["By r²SCAN+rVV10 at 250 °C its H could return within a second, so its rate holds only if that H is carried off.", "Its reaction energy is that of a lower form of the product, to which no way was calculated."]}}, "log10_rate_of_the_fastest_reaction_per_site_per_second": {"r²SCAN+rVV10": [-2.2, -1.9, -1.6], "rev-vdW-DF2": [-6.4, -5.3, -4.5], "optB88-vdW": [-5.3, -4.4, -3.8], "spread": [4.2, 3.4, 2.9]}, "other_reactions": [{"equation": "HfCp₂Me₂ → HfC₁₁H₁₃* + CH₃*", "doubts": ["Some of these results are doubtful; see the notes after them."], "r²SCAN+rVV10": {"reaction_energy_eV": -0.92}, "notes_on_the_results": {"doubts": ["Its top is a constrained structure, and no saddle.", "At 250 °C its product mostly falls back.", "On its path the molecule comes near its periodic image, so the values include that contact."]}}, {"equation": "HfCp₂Me₂ → Hf(C₅H₅)₂Me* + Me*", "doubts": ["Its top is the highest structure on the lowest way through all that DFT's search calculated, and may be no true saddle.", "Some of these results are doubtful; see the notes after them."], "r²SCAN+rVV10": {"reaction_energy_eV": -0.95}, "notes_on_the_results": {"doubts": ["At 250 °C its product mostly falls back.", "Its top has no imaginary vibration among the atoms that were moved, so it's very flat, or needs more of the face to move."]}}, {"equation": "HfCp₂Me₂ → Hf(C₅H₅)Me₂* + C₅H₅*", "doubts": ["Some of these results are doubtful; see the notes after them."], "r²SCAN+rVV10": {"reaction_energy_eV": -0.96}, "notes_on_the_results": {"doubts": ["At 250 °C its product mostly falls back.", "On its path the molecule comes near its periodic image, so the values include that contact."]}}]}}, "inhibitor_on_the_clean_surfaces": {"Cu(111)": {"cell": "0.88 nm², 64 atoms before the gas, 4×4 k-points and 510 eV", "whole_molecule": {"shortest_distances_Å": {"its N to the face's Cu": 2.36}, "its_most_stretched_bond": "Si–N, by 4%", "bader_charge_of_the_bound_molecule_e": 0.0, "binding_energy_eV": {"r²SCAN+rVV10": -0.93, "rev-vdW-DF2": -0.66, "optB88-vdW": -0.81, "spread": "0.27 eV (29%)"}, "vibrations": "calculated", "desorption": {"log10_prefactor_per_second_at_250_C": 18.0, "log10_rate_constant_per_second": {"r²SCAN+rVV10": [7.8, 9.7, 11.0], "rev-vdW-DF2": [11.0, 12.4, "at once"], "optB88-vdW": [9.2, 10.9, 12.0], "spread": [3.2, 2.7, null]}}}, "fastest_reaction_by_r²SCAN+rVV10_at_250_C": {"equation": "SiMe₃(NMe₂) → C₅H₁₄NSi* + H*, by C–H scission", "doubts": ["Some of these results are doubtful; see the notes after them."], "sort": "scission of one of its C–H bonds", "lengths_at_its_top_Å": {"C–H, parting": 2.1}, "bader_charge_of_the_gas's_atoms_at_its_end_e": -0.26, "barrier_eV": {"r²SCAN+rVV10": 0.96, "rev-vdW-DF2": 0.87, "optB88-vdW": 0.94, "spread": "0.09 eV (9%)"}, "top_eV": {"r²SCAN+rVV10": 0.03, "rev-vdW-DF2": 0.21, "optB88-vdW": 0.13, "spread": "0.18 eV"}, "reaction_energy_eV": {"r²SCAN+rVV10": -0.37, "rev-vdW-DF2": -0.09, "optB88-vdW": -0.17, "spread": "0.28 eV (76%)"}, "vibrations": "calculated", "log10_prefactor_per_second_at_250_C": 13.2, "notes_on_the_results": {"doubts": ["By r²SCAN+rVV10 at 250 °C its H could return within a second, so its rate holds only if that H is carried off."]}}, "log10_rate_of_the_fastest_reaction_per_site_per_second": {"r²SCAN+rVV10": [0.8, 0.7, 0.7], "rev-vdW-DF2": [-1.3, -1.0, -0.8], "optB88-vdW": [-0.3, -0.2, -0.1], "spread": [2.1, 1.7, 1.5]}, "other_reactions": [{"equation": "SiMe₃(NMe₂) → SiMe₃* + NMe₂*", "r²SCAN+rVV10": {"reaction_energy_eV": -0.45}}]}, "HfO₂": {"cell": "1.19 nm², 105 atoms before the gas, 1×1 k-points and 540 eV", "whole_molecule": {"shortest_distances_Å": {"its N to the face's Hf": 2.73}, "its_most_stretched_bond": "Si–N, by 4%", "bader_charge_of_the_bound_molecule_e": 0.02, "binding_energy_eV": {"r²SCAN+rVV10": -1.17, "rev-vdW-DF2": -0.89, "optB88-vdW": -1.18, "HSE06-D3(BJ)": -1.27, "ωB97M-V": -1.31, "spread": "0.42 eV (36%)"}, "vibrations": "calculated", "desorption": {"log10_prefactor_per_second_at_250_C": 19.3, "log10_rate_constant_per_second": {"r²SCAN+rVV10": [6.9, 9.3, 10.9], "rev-vdW-DF2": [10.4, 12.1, "at once"], "optB88-vdW": [6.9, 9.3, 10.9], "HSE06-D3(BJ)": [5.8, 8.4, 10.1], "ωB97M-V": [5.3, 8.0, 9.8], "spread": [5.1, 4.1, null]}}}, "fastest_reaction_by_r²SCAN+rVV10_at_250_C": {"equation": "O–H* + SiMe₃(NMe₂) → O–SiMe₃* + HNMe₂", "sort": "exchange of its NMe₂ with the face's O–H", "lengths_at_its_top_Å": {"O–H, parting": 1.67, "H–N, forming": 1.04, "Si–O, forming": 1.85}, "barrier_eV": {"r²SCAN+rVV10": 0.76, "rev-vdW-DF2": 0.59, "optB88-vdW": 0.73, "HSE06-D3(BJ)": 0.84, "ωB97M-V": 0.98, "spread": "0.39 eV (51%)"}, "top_eV": {"r²SCAN+rVV10": -0.41, "rev-vdW-DF2": -0.29, "optB88-vdW": -0.45, "HSE06-D3(BJ)": -0.43, "ωB97M-V": -0.33, "spread": "0.16 eV (39%)"}, "reaction_energy_with_the_by_product_in_the_gas_eV": {"r²SCAN+rVV10": -0.96, "rev-vdW-DF2": -0.85, "optB88-vdW": -0.94, "HSE06-D3(BJ)": -1.02, "ωB97M-V": -0.95, "spread": "0.17 eV (18%)"}, "desorption_barrier_of_the_by_product_eV": {"r²SCAN+rVV10": 0.95, "rev-vdW-DF2": 0.84, "optB88-vdW": 1.01, "HSE06-D3(BJ)": 0.97, "ωB97M-V": 0.93, "spread": "0.17 eV (18%)"}, "vibrations": "calculated", "log10_prefactor_per_second_at_250_C": 11.8}, "log10_rate_of_the_fastest_reaction_per_site_per_second": {"r²SCAN+rVV10": [1.0, 0.4, -0.1], "rev-vdW-DF2": [-0.4, -0.8, -1.0], "optB88-vdW": [1.5, 0.7, 0.2], "HSE06-D3(BJ)": [1.0, 0.5, 0.0], "ωB97M-V": [-0.3, -0.4, -0.8], "spread": [1.9, 1.5, 1.2]}, "other_reactions": [{"equation": "SiMe₃(NMe₂) → SiMe₃* + NMe₂*, with further changes of bonds", "doubts": ["Some of these results are doubtful; see the notes after them."], "r²SCAN+rVV10": {"reaction_energy_eV": -1.41}, "notes_on_the_results": {"doubts": ["Bonds other than its own changed too, and the energies include that.", "Its reaction energy is that of a lower form of the product, to which no way was calculated."]}}]}}, "inhibitor_layers": {"Cu(111)": {"form": "a layer of SiC₅H₁₄N from SiMe₃(NMe₂), held by C–Cu bonds (SiMe₃(NMe₂) → SiC₅H₁₄N* + ½ H₂)", "height_Å": 6.2, "bonds_to_the_face": {"C–Cu": {"for_each_molecule": 1.5, "mean_Å": 2.17}, "N–Cu": {"for_each_molecule": 0.2, "mean_Å": 2.19}}, "share_of_the_face_hidden_from_above": 0.98, "widest_opening_from_above_Å": 0.5, "widest_opening_with_one_missing_Å": 5.2, "energy_of_adding_the_first_eV": {"r²SCAN+rVV10": -0.1, "rev-vdW-DF2": 0.21, "optB88-vdW": 0.15, "spread": "0.31 eV (310%)"}, "notes_on_the_results": {"doubts": ["By r²SCAN+rVV10 this form wouldn't be taken up in 100 s at 100 Pa and then stay for a second, between 100 and 300 °C, so the layer may not form.", "At 200 °C, with the inhibitor at 100 Pa and what it gives off at 0.1 Pa, this layer's free energy is about 2.2 eV a cell above that of the clean face, by r²SCAN+rVV10 and a lone molecule's thermal terms. So it would fill only with more of the inhibitor, or less of that gas."]}}, "HfO₂": {"height_Å": 3.5, "bonds_to_the_face": {"Si–O": {"for_each_molecule": 1.0, "mean_Å": 1.66}}, "share_of_the_face_hidden_from_above": 0.76, "widest_opening_from_above_Å": 3.5, "widest_opening_with_one_missing_Å": 5.1, "face's_protons_left_in_the_cell": {"O–H": 5}, "energy_of_adding_the_first_eV": {"r²SCAN+rVV10": -1.02, "rev-vdW-DF2": -0.89, "optB88-vdW": -1.01, "HSE06-D3(BJ)": -1.08, "ωB97M-V": -1.03, "spread": "0.19 eV (19%)"}, "loss_by_heat": {"equation": "C₃H₉OSi* + H* → C₃H₁₀OSi", "top_eV": {"r²SCAN+rVV10": 0.8, "rev-vdW-DF2": 0.73, "optB88-vdW": 0.74, "HSE06-D3(BJ)": 0.8, "ωB97M-V": 0.88, "spread": "0.15 eV (19%)"}, "note": "In r²SCAN+rVV10 its top is crossed far faster than this, and the rate is set by the escape of what leaves.", "reaction_energy_with_the_by_product_adsorbed_eV": {"r²SCAN+rVV10": 0.79, "rev-vdW-DF2": 0.72, "optB88-vdW": 0.72, "HSE06-D3(BJ)": 0.78, "ωB97M-V": 0.82, "spread": "0.10 eV (13%)"}, "reaction_energy_with_the_by_product_in_the_gas_eV": {"r²SCAN+rVV10": 2.28, "rev-vdW-DF2": 2.02, "optB88-vdW": 2.25, "HSE06-D3(BJ)": 2.31, "ωB97M-V": 2.36, "spread": "0.34 eV (15%)"}, "vibrations": "calculated", "log10_rate_per_molecule_per_second": {"r²SCAN+rVV10": [-7.8, -2.8, 0.5], "rev-vdW-DF2": [-4.7, -0.3, 2.6], "optB88-vdW": [-7.4, 0.8], "HSE06-D3(BJ)": [-8.2, -3.1, 0.3], "ωB97M-V": [-8.7, -3.6, -0.1]}}, "loss_by_H₂O": {"equation": "C₃H₉OSi* + H₂O → C₃H₁₀OSi + OH*", "top_eV": {"r²SCAN+rVV10": 0.07, "rev-vdW-DF2": 0.14, "optB88-vdW": 0.12, "HSE06-D3(BJ)": 0.21, "ωB97M-V": 0.15, "spread": "0.14 eV"}, "reaction_energy_with_the_by_product_in_the_gas_eV": {"r²SCAN+rVV10": 0.47, "rev-vdW-DF2": 0.45, "optB88-vdW": 0.6, "HSE06-D3(BJ)": 0.62, "ωB97M-V": 0.55, "spread": "0.17 eV (36%)"}, "vibrations": "calculated", "log10_rate_per_molecule_per_second": {"r²SCAN+rVV10": [0.6, 1.0, 1.1], "rev-vdW-DF2": [0.1, 0.3, 0.5], "optB88-vdW": [0.1, 0.5, 0.7], "HSE06-D3(BJ)": [-0.7, -0.3, 0.0], "ωB97M-V": [-0.4, 0.3, 0.5], "spread": [1.3, 1.3, 1.1]}}}}, "precursor_on_a_full_layer": {"Cu(111)": "It wasn't calculated, since this layer isn't shown to stay at any of these temperatures, by any of the methods.", "HfO₂": {"note": "These take the layer as given, though r²SCAN+rVV10 doesn't show it to stay at 350 °C.", "cell": "1.19 nm², with 141 atoms in the slab and its layer, 1×1 k-points and a cutoff of 540 eV", "not_searched": ["The clean face's reaction HfCp₂Me₂ → Hf(C₅H₅)₂Me* + Me* wasn't searched here."], "whole_molecule": {"shortest_distances_Å": {"its H to an inhibitor's H": 2.2}, "height_of_its_Hf_above_the_undisturbed_layer's_highest_heavy_atom_Å": 0.9, "bader_charge_of_the_bound_molecule_e": 0.0, "binding_energy_eV": {"r²SCAN+rVV10": -0.76, "rev-vdW-DF2": -0.65, "optB88-vdW": -1.01, "HSE06-D3(BJ)": -0.87, "ωB97M-V": -0.89, "spread": "0.36 eV (47%)"}, "vibrations": "estimated", "desorption": {"log10_prefactor_per_second_at_250_C": 17.8, "log10_rate_constant_per_second": {"r²SCAN+rVV10": [10.1, 11.6, 12.5], "rev-vdW-DF2": [11.3, 12.6, "at once"], "optB88-vdW": [7.0, 9.1, 10.5], "HSE06-D3(BJ)": [8.8, 10.5, 11.7], "ωB97M-V": [8.5, 10.3, 11.5], "spread": [4.3, 3.5, null]}}}, "fastest_reaction_by_r²SCAN+rVV10_at_250_C": {"equation": "O–H* + HfCp₂Me₂ → O–Hf(C₅H₅)₂Me* + CH₄", "doubts": ["Some of these results are doubtful; see the notes after them."], "sort": "exchange of its Me with the face's O–H", "lengths_at_its_top_Å": {"O–H, parting": 1.18, "Hf–C, parting": 2.56, "H–C, forming": 1.43, "Hf–O, forming": 2.2}, "barrier_eV": {"r²SCAN+rVV10": 2.17, "rev-vdW-DF2": 2.21, "optB88-vdW": 2.13, "HSE06-D3(BJ)": 2.22, "ωB97M-V": 2.28, "spread": "0.15 eV (7%)"}, "top_eV": {"r²SCAN+rVV10": 1.41, "rev-vdW-DF2": 1.55, "optB88-vdW": 1.12, "HSE06-D3(BJ)": 1.35, "ωB97M-V": 1.38, "spread": "0.43 eV (30%)"}, "reaction_energy_with_the_by_product_in_the_gas_eV": {"r²SCAN+rVV10": -0.59, "rev-vdW-DF2": -0.57, "optB88-vdW": -1.01, "HSE06-D3(BJ)": -0.7, "ωB97M-V": -0.7, "spread": "0.44 eV (75%)"}, "desorption_barrier_of_the_by_product_eV": {"r²SCAN+rVV10": 0.16, "rev-vdW-DF2": 0.14, "optB88-vdW": 0.2, "HSE06-D3(BJ)": 0.16, "ωB97M-V": 0.17, "spread": "0.06 eV (38%)"}, "vibrations": "estimated", "log10_prefactor_per_second_at_250_C": 10.9, "notes_on_the_results": {"doubts": ["Other bonds changed too, or an inhibitor was pushed up, and the energies include that."]}}, "log10_rate_of_the_fastest_reaction_per_site_per_second": {"r²SCAN+rVV10": [-20.1, -16.9, -14.6], "rev-vdW-DF2": [-21.8, -18.2, -15.7], "optB88-vdW": [-16.3, -13.3, -11.2], "HSE06-D3(BJ)": [-19.5, -16.4, -14.2], "ωB97M-V": [-19.8, -16.6, -14.3], "spread": [5.5, 4.9, 4.5]}}}, "precursor_on_a_layer_with_one_molecule_missing": {"Cu(111)": "It wasn't calculated, since this layer isn't shown to stay at any of these temperatures, by any of the methods.", "HfO₂": {"note": "These take the layer as given, though r²SCAN+rVV10 doesn't show it to stay at 350 °C.", "cell": "1.19 nm², with 129 atoms in the slab and its layer, 1×1 k-points and a cutoff of 540 eV", "not_searched": ["The clean face's reaction HfCp₂Me₂ → Hf(C₅H₅)₂Me* + Me* wasn't searched here."], "whole_molecule": {"shortest_distances_Å": {"its H to the face's O": 2.33}, "height_of_its_Hf_above_the_undisturbed_layer's_highest_heavy_atom_Å": -0.9, "bader_charge_of_the_bound_molecule_e": 0.0, "binding_energy_eV": {"r²SCAN+rVV10": -1.05, "rev-vdW-DF2": -0.87, "optB88-vdW": -1.28, "HSE06-D3(BJ)": -1.28, "ωB97M-V": -1.25, "spread": "0.41 eV (39%)"}, "vibrations": "estimated", "desorption": {"log10_prefactor_per_second_at_250_C": 17.8, "log10_rate_constant_per_second": {"r²SCAN+rVV10": [6.6, 8.8, 10.2], "rev-vdW-DF2": [8.8, 10.5, 11.7], "optB88-vdW": [3.9, 6.6, 8.3], "HSE06-D3(BJ)": [3.9, 6.6, 8.3], "ωB97M-V": [4.3, 6.9, 8.6], "spread": [4.9, 3.9, 3.4]}}}, "fastest_reaction_by_r²SCAN+rVV10_at_250_C": {"equation": "O–H* + HfCp₂Me₂ → O–Hf(C₅H₅)₂Me* + CH₄", "sort": "exchange of its Me with the face's O–H", "lengths_at_its_top_Å": {"O–H, parting": 1.38, "Hf–C, parting": 2.38, "H–C, forming": 1.28, "Hf–O, forming": 3.67}, "barrier_eV": {"r²SCAN+rVV10": 1.23, "rev-vdW-DF2": 1.16, "optB88-vdW": 1.25, "HSE06-D3(BJ)": 1.27, "ωB97M-V": 1.46, "spread": "0.30 eV (24%)"}, "top_eV": {"r²SCAN+rVV10": 0.18, "rev-vdW-DF2": 0.29, "optB88-vdW": -0.03, "HSE06-D3(BJ)": -0.01, "ωB97M-V": 0.21, "spread": "0.32 eV (178%)"}, "reaction_energy_with_the_by_product_in_the_gas_eV": {"r²SCAN+rVV10": -2.0, "rev-vdW-DF2": -1.74, "optB88-vdW": -2.14, "HSE06-D3(BJ)": -2.17, "ωB97M-V": -2.18, "spread": "0.44 eV (22%)"}, "desorption_barrier_of_the_by_product_eV": "The products lie under 0.1 eV higher apart than where the path ended, which may be a strained state.", "vibrations": "calculated and estimated", "log10_prefactor_per_second_at_250_C": 11.2}, "log10_rate_of_the_fastest_reaction_per_site_per_second": {"r²SCAN+rVV10": [-4.9, -4.5, -4.2], "rev-vdW-DF2": [-6.2, -5.5, -5.0], "optB88-vdW": [-2.8, -2.4, -2.5], "HSE06-D3(BJ)": [-3.0, -2.6, -2.6], "ωB97M-V": [-5.5, -4.8, -4.4], "spread": [3.4, 3.1, 2.5]}, "other_reactions": [{"equation": "O–[C₃H₉Si]* + HfCp₂Me₂ → O–Hf(C₅H₅)₂Me* + [C₃H₉Si]Me, where the inhibitor's group is in square brackets", "doubts": ["Its way in between the inhibitors wasn't followed all the way from the gas, and may have a higher point.", "Some of these results are doubtful; see the notes after them."], "r²SCAN+rVV10": {"reaction_energy_with_the_by_product_in_the_gas_eV": -0.96}, "notes_on_the_results": {"doubts": ["Its saddle wasn't followed down to the reactants and the products."]}}]}}, "comparison": {"about": "These are calculated steps on ideal slabs, and no forecast of whether or where a film grows, even where the methods agree. A rule that we built on such steps called 22 of 50 published cases of selective deposition rightly (44%), where always saying “no selectivity” gets 25. What follows comes from the same states as the rates above. The precursor's uptake is how often an empty site gains it for at least a second. Where the bound molecule stays that long, every collision is assumed to count, less any that a calculated saddle before that state turns back. Otherwise it's the collisions times the chance of its likeliest reaction that leaves its central atom there. It has a range where a product can fall back or carry that atom off, or where the whole molecule, if it ignored its neighbours, would fill most sites but leaves within a second, as the further step that uses that state up takes a second or no time. Where r²SCAN+rVV10 has a by-product leave within that second, its calculated exit is the further step, and gives no range. By our own criterion the inhibitor stays where a lone molecule takes the layer's form within 100 s at 100 Pa, and then can't return to the gas within a second. A form that loses an H to a metal, or an acidic one to a bare metallic nitride's N or a metal's adsorbed O (whose hop to the metal is assumed), stays instead unless it's over 0.2 eV uphill in free energy, with that H adsorbed or gone as H₂ at 0.1 Pa, and always where we lack the H's energy. The layer is then taken to be complete, unless heat removes one of its molecules, or takes one over the top of a scission on a metal (other than a β hydrogen's), within a second, which may only thin it, and the precursor then has no rate. Nor has it where a form that wouldn't last crosses such a top, or loses one of two fragments other than H, sooner than it returns to the gas. Otherwise, where no form stays the surface is taken to be clean, though a few molecules may still break there, and where only another form does, whose layer wasn't calculated, the precursor has no rate. A layer is full by our own cut-off on what a further molecule gains, and a missing molecule's site is as it was before the inhibitor came. Further bonds, cross-links and reactions of a molecule's leftover ligands are left out, and only a few sorts of loss were searched. A form that has given off a by-product is assumed not to return, though on a hydroxylated oxide it might, by taking a neighbouring OH's proton.", "the_inhibitor's_fate": {"Cu(111)": {"r²SCAN+rVV10": ["doesn't stay", "doesn't stay", "doesn't stay"], "rev-vdW-DF2": ["doesn't stay", "doesn't stay", "doesn't stay"], "optB88-vdW": ["doesn't stay", "doesn't stay", "doesn't stay"]}, "HfO₂": {"r²SCAN+rVV10": ["stays", "stays", "thins or decomposes"], "rev-vdW-DF2": ["stays", "stays", "thins or decomposes"], "optB88-vdW": ["stays", "stays", "thins or decomposes"], "HSE06-D3(BJ)": ["stays", "stays", "thins or decomposes"], "ωB97M-V": ["stays", "stays", "stays"]}}, "log10_of_the_precursor's_uptake_on_Cu(111)_over_that_on_HfO₂": {"without the inhibitor": {"r²SCAN+rVV10": ["-4.5 to -0.5", "-3.2 to -0.3", "-2.4 to -0.1"], "rev-vdW-DF2": ["-6.7 to -3.0", "-5.1 to -2.3", "-3.9 to -1.8"], "optB88-vdW": ["-9.4 to -4.0", "-6.0 to -3.1", "-4.7 to -2.5"], "spread": [4.9, 2.8, 2.4]}}, "at_250_C": {"the inhibitor": "By r²SCAN+rVV10, on Cu(111) the inhibitor doesn't stay, and on HfO₂ it stays. On HfO₂ heat removes a better-held molecule of the layer in about 10^3 s (C₃H₉OSi* + H* → C₃H₁₀OSi, +2.3 eV). What that leaves can differ from the calculated gap. On HfO₂ H₂O removes a better-held molecule of the layer in about 10^-1 s (C₃H₉OSi* + H₂O → C₃H₁₀OSi + OH*, +0.5 eV). What that leaves can differ from the calculated gap. On HfO₂ one more molecule would still lower the free energy, by about 0.8 eV, so a real layer is probably denser, and may block better. The film's own surface is like HfO₂, so in this model further doses of the inhibitor would fare on the film as they do there.", "without the inhibitor": "By r²SCAN+rVV10, on Cu(111) the precursor is taken up by reacting (HfCp₂Me₂ → C₁₂H₁₅Hf* + H*, by C–H scission), at about 10^-2 s⁻¹, or at very roughly 10^1 s⁻¹ if the product of another path (HfCp₂Me₂ → Hf(C₅H₅)₂Me* + Me*), which can fall back, is used up at once. On Cu(111) that holds only if the H that it loses doesn't return, which is unlikely unless it reacts further, as the step is uphill in free energy even with that H gone as H₂. On HfO₂ the precursor is taken up by reacting (O–H* + HfCp₂Me₂ → O–Hf(C₅H₅)₂Me* + CH₄), at about 10^1 s⁻¹. Its calculated uptake is left undecided between the two by r²SCAN+rVV10, but at least tenfold faster on HfO₂ by rev-vdW-DF2 and optB88-vdW."}}, "run_times": {"about": "Measured hours of all the calculations that this pair draws on, most of which other records share. A card is a GPU.", "programs": ["dft", "dft", "PET-MAD-S 1.6.0", "dft-python", "simple-dftd3 1.7"], "r²SCAN+rVV10": {"core_hours": 2009.92, "card_hours": 0.21}, "rev-vdW-DF2": {"core_hours": 126.54}, "optB88-vdW": {"core_hours": 131.79}, "HSE06-D3(BJ)": {"core_hours": 9.72, "card_hours": 0.44}, "ωB97M-V": {"core_hours": 28.03, "card_hours": 0.99}, "searches, and other runs": {"core_hours": 722.01, "card_hours": 0.31}}}